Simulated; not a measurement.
{"formula": "Nb2RhIr", "space_group": "P4/mmm", "property": "electric field gradients and quadrupole couplings", "method": {"name": "r²SCAN", "program": "dft", "known_error": "These runs use's own PAW data, which differ from the ground state's."}, "notes": ["The gradients are for atoms at rest. Vzz is the tensor's principal value of largest size. A coupling is the size of eQVzz/h, for the isotope's tabulated quadrupole moment Q (Stone, IAEA, INDC(NDS)-0833, 2021).", "Spin–orbit coupling is left out, which can move the gradients at and beside Ir. In our tests it moved some heavy elements' by next to nothing, and Bi's in Bi₂Se₃ by over half."], "caution": "Some of these results are doubtful; see the notes after them.", "values": {"sites": {"Nb": {"Vzz_1e21_V_per_m2": 1.95, "asymmetry": 0.09, "isotope": "93Nb", "quadrupole_coupling_size_MHz": 15.1, "highest_NQR_line_MHz": 2.51}, "Rh": {"Vzz_1e21_V_per_m2": 3.99, "asymmetry": 0.0}, "Ir": {"Vzz_1e21_V_per_m2": 6.08, "asymmetry": 0.0, "Vzz_axis": "along c", "isotope": "191Ir", "quadrupole_coupling_size_MHz": 120, "highest_NQR_line_MHz": 60.0}}}, "structure": {"cell": {"a": 4.04, "c": 3.857}, "sites": [["Nb", "2e", 0, 0.5, 0.5], ["Rh", "1a", 0, 0, 0], ["Ir", "1c", 0.5, 0.5, 0]], "relaxed_in": "r²SCAN", "starting_structure": "a calculated one from the Alexandria database"}, "ground_state": {"method": "r²SCAN", "program": "dft", "energy_above_hull_meV_per_atom": 26, "magnetic_order": "none"}, "notes_on_the_results": {"notes": ["By Löwdin's projections in the DFT code, Ir's d orbitals hold 7.91 electrons, and dxy + dx²−y² − (dxz + dyz)/2 − dz² is +0.02, with z along the axis of Vzz. These counts move charge from anions to cations, so they compare only between sites with like neighbours, and to about 0.03 electron. A positive imbalance makes Vzz more positive, but uneven p orbitals, which aren't counted, often outweigh it.", "The gradient at Ir is less sure than the known error says.", "At Nb and Rh, a coarser mesh of k-points may change the gradient by up to a quarter, or by 0.04 × 10²¹ V/m² where it is small."]}, "run_times": {"this_property": ["r²SCAN single point with electric field gradients (4 atoms, 15,680 k-points): 70 s on 4 vCPUs (Intel Xeon).", "r²SCAN single point with electric field gradients on a coarser k-mesh as a check (4 atoms, 6,000 k-points): 50 s on 4 vCPUs (Intel Xeon).", "r²SCAN single point (4 atoms, 3,380 k-points): 15 s on 4 vCPUs (AMD EPYC).", "Together these used 9.0 vCPU-minutes."]}}